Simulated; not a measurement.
{"material": "amorphous Sr₀.₇Zr₀.₃O₁.₃ on monolayer WS₂", "family": "amorphous insulators on monolayer channels", "design": {"channel": "WS2", "host": "Sr", "guest": "Zr", "share": 0.3, "nitrogen": 0}, "what": "one periodic stack of amorphous Sr₀.₇Zr₀.₃O₁.₃ and monolayer WS₂, with two interfaces", "formula": "Sr33W12Zr14H8O65S24", "method": "A stack is periodic, with one perfect trigonal prismatic sheet of 12 formula units between the two faces of a film of the insulator. The film was melted and quenched alone by the learned potential PET-MAD, with every mass set to 25 u, and four hydrogens on each face, which extra anions balance (two H₂O in an oxide). Restraints kept it within 21 Å, the anions apart, and each hydrogen on an anion near its face. That potential, with D3's dispersion, laid the sheet on the film and set the stack's height. Then r²SCAN+rVV10 relaxed its atoms for up to about eight steps at Γ, and r²SCAN at one other k-point lined up the sheet and the film's middle by the potentials at their atoms. The insulator's edges are medians over 6 cells of the glass alone, which PET-MAD quenched and r²SCAN relaxed. They are from PBE0 with 1/ε∞ of exact exchange, in one snapshot of PET-MAD's zero-point and 300 K vibrations. The sheet is cut from the 2H crystal, as r²SCAN+rVV10 relaxes that. Its edges are the free sheet's in HSE06, each moved as spin–orbit coupling moves r²SCAN's. The code is our DFT code, but for the crystal, the spin–orbit shifts and the glass's ε∞, which are VASP's.", "check_against_measurements": {"summary": "This method failed its check, against 20 barriers for holes by photoemission on MoS₂ and WS₂ of one or more layers. A change of insulator was 1.31 eV off (root mean square), where 0.5 was allowed and predicting no change gives 1.28. The values were 1.0 eV off, and the worst, one each of TiO₂ and ZnO, 2.5 eV. Three changes of channel on silica were 0.95 eV off, against 0.57. Six conduction edges by internal photoemission were from 0.4 eV too low to 1.4 eV too high. These figures are from before hydrogen was tethered to the anions in the melt. The channel's gap, which the barrier for electrons subtracts, is unchecked, as are the density, the permittivity and the bonds.", "properties": {}}, "caveats": ["The barriers rest on the dipoles of the film's faces, which the potential and the assumed amount of hydrogen set, and the standard errors leave that out. The potential feels no long-range field, and nothing keeps a film unpolarised. So a stack's barriers are for the film's middle, between faces whose own can differ by 2 eV. An insulator that is grown on a sheet may meet it quite differently, and its screening of the sheet's gap isn't included.", "A stack has a gap if r²SCAN gives it over 0.3 eV at its one k-point. The others are averaged in, and the mean is unsound if they are the majority.", "By our own rule, a cell is partly crystallised if its cations' strongest Bragg peak is over half a perfect crystal's. Glassy ones have 0.15 to 0.4 of it, and some lie between.", "The hybrid's gaps of these glasses can miss those of real films by about 2 eV either way. Silica's is 9.9 eV against a measured 8.9 (Afanas'ev and Stesmans, 2000).", "The quick quench leaves defects in some films, such as molecules of water, or silicon with under four anions."], "this_stack": {"electron_barrier_ev": 3.27, "hole_barrier_ev": -0.274, "r2scan_gap_at_one_k_point_ev": 0.641}, "mean_of_all_stacks": {"electron_barrier_ev": 3.346, "hole_barrier_ev": -0.35, "percent_with_a_gap": 86.667}, "partly_crystallised": false, "strongest_bragg_peak_of_the_cations": 0.442, "closest_pair_across_without_hydrogen": {"atoms": "S–O", "angstrom": 2.8}, "hydrogens_on_no_anion": 0, "oxygens_with_two_or_more_hydrogens": 0, "quench_ps": 15.0, "structure_from_learned_potential": {"lattice_angstrom": [[10.97, 0.0, 0.0], [-5.485, 9.5, 0.0], [0.0, 0.0, 26.154]], "sites_fractional": [["W", 0.1594, 0.6557, 0.0554], ["S", 0.8266, 0.324, 0.9949], ["S", 0.827, 0.3228, 0.1134], ["W", 0.3275, 0.9924, 0.0552], ["S", 0.9944, 0.6585, 0.9962], ["S", 0.9935, 0.6551, 0.1158], ["W", 0.1614, 0.1575, 0.0552], ["S", 0.8298, 0.824, 0.9981], ["S", 0.8269, 0.824, 0.116], ["W", 0.3258, 0.4896, 0.0553], ["S", 0.9934, 0.1562, 0.9957], ["S", 0.9923, 0.1573, 0.1138], ["W", 0.4944, 0.824, 0.0551], ["S", 0.1608, 0.4909, 0.9951], ["S", 0.159, 0.489, 0.1149], ["W", 0.4947, 0.3245, 0.0548], ["S", 0.1596, 0.9903, 0.9958], ["S", 0.1621, 0.9931, 0.1157], ["W", 0.6605, 0.6562, 0.0561], ["S", 0.327, 0.3239, 0.9953], ["S", 0.3285, 0.3248, 0.1147], ["W", 0.8256, 0.9896, 0.0558], ["S", 0.4935, 0.6563, 0.996], ["S", 0.4927, 0.6566, 0.1151], ["W", 0.6595, 0.1561, 0.0545], ["S", 0.3272, 0.8246, 0.996], ["S", 0.3258, 0.8233, 0.1139], ["W", 0.8267, 0.4907, 0.0552], ["S", 0.4936, 0.1575, 0.9948], ["S", 0.4951, 0.1586, 0.1145], ["W", 0.9957, 0.8242, 0.0568], ["S", 0.6613, 0.4919, 0.9953], ["S", 0.6607, 0.49, 0.1152], ["W", 0.994, 0.3246, 0.0544], ["S", 0.6604, 0.989, 0.995], ["S", 0.6597, 0.9906, 0.115], ["Sr", 0.657, 0.9955, 0.3379], ["O", 0.5145, 0.1266, 0.3379], ["O", 0.3367, 0.4344, 0.7968], ["O", 0.4518, 0.6031, 0.3143], ["O", 0.452, 0.8053, 0.3762], ["O", 0.3257, 0.2109, 0.7552], ["O", 0.7692, 0.5399, 0.6708], ["O", 0.1401, 0.2859, 0.2153], ["Sr", 0.6943, 0.6447, 0.3013], ["O", 0.0384, 0.2914, 0.4763], ["Sr", 0.8191, 0.9313, 0.4602], ["O", 0.7356, 0.2691, 0.671], ["Zr", 0.3817, 0.4082, 0.7234], ["O", 0.0406, 0.9782, 0.4143], ["O", 0.3808, 0.2803, 0.4582], ["Sr", 0.9464, 0.7057, 0.4179], ["Zr", 0.9441, 0.8037, 0.5598], ["O", 0.6235, 0.0327, 0.7465], ["Zr", 0.962, 0.9723, 0.3426], ["Sr", 0.8202, 0.7812, 0.7037], ["Sr", 0.4586, 0.9057, 0.2205], ["O", 0.0374, 0.8076, 0.8673], ["Sr", 0.9332, 0.2326, 0.2631], ["O", 0.5017, 0.5427, 0.5681], ["O", 0.9334, 0.3856, 0.7851], ["Sr", 0.1806, 0.2575, 0.4034], ["O", 0.8079, 0.0886, 0.8492], ["O", 0.2686, 0.7572, 0.2811], ["O", 0.9919, 0.0042, 0.5349], ["O", 0.2948, 0.7491, 0.6337], ["O", 0.0588, 0.9324, 0.6978], ["Sr", 0.9997, 0.5083, 0.5032], ["O", 0.5173, 0.4266, 0.8709], ["O", 0.9211, 0.1302, 0.6264], ["O", 0.5603, 0.3948, 0.276], ["Sr", 0.9424, 0.9773, 0.8895], ["O", 0.5408, 0.7854, 0.7987], ["O", 0.7899, 0.3603, 0.3285], ["Sr", 0.2211, 0.051, 0.4977], ["O", 0.2639, 0.8227, 0.7618], ["O", 0.1207, 0.7855, 0.4955], ["Zr", 0.5342, 0.6651, 0.3982], ["O", 0.755, 0.0445, 0.526], ["Sr", 0.9978, 0.589, 0.2881], ["O", 0.1615, 0.1232, 0.3215], ["O", 0.1698, 0.293, 0.5718], ["O", 0.6659, 0.0961, 0.2533], ["O", 0.4461, 0.324, 0.6622], ["O", 0.6134, 0.9573, 0.6395], ["Sr", 0.1136, 0.7562, 0.6843], ["Sr", 0.1182, 0.9492, 0.7845], ["Sr", 0.4529, 0.6059, 0.8651], ["Zr", 0.8524, 0.4524, 0.6182], ["Sr", 0.9512, 0.3659, 0.3923], ["O", 0.5518, 0.7208, 0.4715], ["Sr", 0.1792, 0.4818, 0.624], ["Zr", 0.6298, 0.2564, 0.2781], ["O", 0.8266, 0.9334, 0.2723], ["O", 0.9047, 0.3372, 0.571], ["Zr", 0.2803, 0.6289, 0.3369], ["Zr", 0.7741, 0.1047, 0.6772], ["Zr", 0.8404, 0.4535, 0.7347], ["O", 0.833, 0.4011, 0.2306], ["Zr", 0.9656, 0.1829, 0.5474], ["Zr", 0.3717, 0.2631, 0.8333], ["Sr", 0.0826, 0.6192, 0.8243], ["O", 0.7784, 0.7436, 0.6065], ["O", 0.9904, 0.6389, 0.5837], ["O", 0.2848, 0.6894, 0.8821], ["O", 0.9306, 0.6485, 0.7616], ["O", 0.1585, 0.9259, 0.5898], ["O", 0.8727, 0.4902, 0.8808], ["Zr", 0.589, 0.5044, 0.6269], ["O", 0.2447, 0.6263, 0.5345], ["O", 0.4517, 0.133, 0.8352], ["O", 0.3974, 0.0861, 0.2386], ["O", 0.6325, 0.5538, 0.3934], ["Sr", 0.0659, 0.2621, 0.7815], ["Sr", 0.6257, 0.1394, 0.5634], ["O", 0.122, 0.4395, 0.3122], ["Zr", 0.241, 0.801, 0.5658], ["Sr", 0.33, 0.77, 0.4544], ["O", 0.1267, 0.6408, 0.3842], ["O", 0.9632, 0.7848, 0.3227], ["O", 0.8028, 0.4358, 0.4479], ["Sr", 0.1484, 0.1298, 0.6435], ["O", 0.6687, 0.4031, 0.5781], ["O", 0.1988, 0.3558, 0.6974], ["O", 0.9964, 0.4971, 0.6757], ["Sr", 0.6334, 0.501, 0.4954], ["Sr", 0.3096, 0.452, 0.5046], ["O", 0.5248, 0.5983, 0.6873], ["O", 0.9142, 0.1333, 0.3591], ["O", 0.8509, 0.8591, 0.8002], ["Sr", 0.3213, 0.3553, 0.2765], ["Sr", 0.7189, 0.2609, 0.8456], ["O", 0.4079, 0.9527, 0.5293], ["Sr", 0.4177, 0.9062, 0.8307], ["Sr", 0.4505, 0.7928, 0.7086], ["Sr", 0.7621, 0.6139, 0.8374], ["O", 0.1622, 0.1527, 0.8484], ["Sr", 0.2675, 0.9693, 0.3194], ["Sr", 0.6001, 0.803, 0.5668], ["O", 0.6594, 0.3756, 0.7731], ["O", 0.7369, 0.8348, 0.3718], ["O", 0.8743, 0.0565, 0.7319], ["Sr", 0.589, 0.3204, 0.3969], ["Sr", 0.504, 0.1669, 0.7234], ["O", 0.7019, 0.7584, 0.893], ["O", 0.3147, 0.5268, 0.4084], ["O", 0.833, 0.7288, 0.4967], ["Zr", 0.7358, 0.9544, 0.7927], ["H", 0.1413, 0.2407, 0.1842], ["H", 0.86, 0.9363, 0.2381], ["H", 0.3648, 0.1162, 0.2098], ["H", 0.825, 0.3989, 0.194], ["H", 0.2594, 0.6872, 0.9173], ["H", 0.0701, 0.7975, 0.9003], ["H", 0.8814, 0.5146, 0.9164], ["H", 0.6849, 0.7278, 0.9279]]}, "structure_after_r2scan": {"lattice_angstrom": [[10.97, 0.0, 0.0], [-5.485, 9.5, 0.0], [0.0, 0.0, 26.154]], "sites_fractional": [["W", 0.1842, 0.6098, 0.0618], ["S", 0.8508, 0.2778, 0.0009], ["S", 0.8511, 0.2758, 0.121], ["W", 0.3516, 0.9452, 0.0618], ["S", 0.0182, 0.6111, 0.0019], ["S", 0.0171, 0.6094, 0.122], ["W", 0.1844, 0.1103, 0.0615], ["S", 0.8532, 0.7765, 0.0017], ["S", 0.8502, 0.777, 0.1216], ["W", 0.3493, 0.4428, 0.062], ["S", 0.0182, 0.1109, 0.0014], ["S", 0.0159, 0.1095, 0.1205], ["W", 0.518, 0.7771, 0.0615], ["S", 0.1848, 0.4447, 0.0012], ["S", 0.1826, 0.4428, 0.1219], ["W", 0.5171, 0.2773, 0.061], ["S", 0.1845, 0.9434, 0.0016], ["S", 0.1847, 0.9445, 0.122], ["W", 0.684, 0.6102, 0.0611], ["S", 0.3501, 0.2772, 0.0013], ["S", 0.3503, 0.2765, 0.1218], ["W", 0.8501, 0.9427, 0.0609], ["S", 0.5151, 0.6088, 0.0018], ["S", 0.5176, 0.6102, 0.1216], ["W", 0.6844, 0.1102, 0.0609], ["S", 0.3512, 0.778, 0.0024], ["S", 0.3515, 0.7776, 0.1218], ["W", 0.8504, 0.4436, 0.0614], ["S", 0.5173, 0.1106, 0.001], ["S", 0.5198, 0.1121, 0.1211], ["W", 0.0182, 0.7772, 0.0622], ["S", 0.6839, 0.4437, 0.001], ["S", 0.6829, 0.4436, 0.1211], ["W", 0.018, 0.2778, 0.0611], ["S", 0.6833, 0.9429, 0.0008], ["S", 0.6847, 0.9441, 0.1214], ["Sr", 0.6485, 0.043, 0.3564], ["O", 0.4836, 0.1386, 0.3388], ["O", 0.3352, 0.454, 0.7952], ["O", 0.4382, 0.6405, 0.2976], ["O", 0.4349, 0.8198, 0.3711], ["O", 0.3219, 0.2287, 0.7546], ["O", 0.7655, 0.5597, 0.668], ["O", 0.1303, 0.2762, 0.2093], ["Sr", 0.6792, 0.6623, 0.295], ["O", 0.0323, 0.309, 0.473], ["Sr", 0.8153, 0.946, 0.4584], ["O", 0.7318, 0.2896, 0.6688], ["Zr", 0.3776, 0.4256, 0.7212], ["O", 0.0303, 0.9904, 0.4094], ["O", 0.3751, 0.3009, 0.4564], ["Sr", 0.9406, 0.7236, 0.4159], ["Zr", 0.9379, 0.8216, 0.5569], ["O", 0.6192, 0.0559, 0.7469], ["Zr", 0.9444, 0.9825, 0.339], ["Sr", 0.8154, 0.7995, 0.7014], ["Sr", 0.4618, 0.8682, 0.2445], ["O", 0.0356, 0.8241, 0.8657], ["Sr", 0.9163, 0.2282, 0.264], ["O", 0.495, 0.5618, 0.566], ["O", 0.9294, 0.4026, 0.7809], ["Sr", 0.1692, 0.2625, 0.4], ["O", 0.7976, 0.1003, 0.849], ["O", 0.23, 0.7531, 0.2822], ["O", 0.9853, 0.0218, 0.5329], ["O", 0.2896, 0.764, 0.6308], ["O", 0.0542, 0.9521, 0.6965], ["Sr", 0.9935, 0.5282, 0.4992], ["O", 0.5114, 0.4468, 0.8722], ["O", 0.9174, 0.1559, 0.624], ["O", 0.5466, 0.4005, 0.2741], ["Sr", 0.9329, 0.9867, 0.8856], ["O", 0.5402, 0.8034, 0.7965], ["O", 0.7653, 0.3468, 0.3296], ["Sr", 0.2211, 0.0749, 0.4992], ["O", 0.2599, 0.8404, 0.7588], ["O", 0.1163, 0.8094, 0.4931], ["Zr", 0.5275, 0.6915, 0.3936], ["O", 0.7498, 0.0637, 0.5219], ["Sr", 0.9699, 0.5853, 0.2893], ["O", 0.1437, 0.1342, 0.3148], ["O", 0.1651, 0.3097, 0.5675], ["O", 0.6535, 0.0883, 0.2668], ["O", 0.4407, 0.3426, 0.6602], ["O", 0.6106, 0.9773, 0.6382], ["Sr", 0.1098, 0.7764, 0.6812], ["Sr", 0.1171, 0.9687, 0.7822], ["Sr", 0.4511, 0.6277, 0.8621], ["Zr", 0.8481, 0.4726, 0.6148], ["Sr", 0.9395, 0.3761, 0.3922], ["O", 0.5438, 0.7429, 0.4664], ["Sr", 0.1744, 0.498, 0.6213], ["Zr", 0.6053, 0.2506, 0.2779], ["O", 0.8427, 0.9515, 0.2613], ["O", 0.8995, 0.3568, 0.5675], ["Zr", 0.2581, 0.6326, 0.3363], ["Zr", 0.7715, 0.1261, 0.675], ["Zr", 0.8371, 0.4725, 0.7308], ["O", 0.8106, 0.3893, 0.23], ["Zr", 0.9604, 0.2027, 0.5439], ["Zr", 0.3679, 0.2829, 0.8323], ["Sr", 0.0803, 0.6369, 0.8205], ["O", 0.7731, 0.7625, 0.604], ["O", 0.9863, 0.6579, 0.5799], ["O", 0.2843, 0.714, 0.8801], ["O", 0.9272, 0.6669, 0.7593], ["O", 0.1524, 0.9424, 0.5888], ["O", 0.8682, 0.5051, 0.8788], ["Zr", 0.584, 0.5238, 0.6246], ["O", 0.2383, 0.6452, 0.5302], ["O", 0.4486, 0.1543, 0.8359], ["O", 0.4024, 0.0758, 0.236], ["O", 0.6223, 0.5784, 0.3843], ["Sr", 0.0651, 0.2809, 0.7786], ["Sr", 0.6213, 0.159, 0.5611], ["O", 0.1047, 0.4443, 0.3099], ["Zr", 0.234, 0.8175, 0.5637], ["Sr", 0.3198, 0.7945, 0.4519], ["O", 0.1109, 0.6412, 0.387], ["O", 0.9454, 0.7916, 0.3205], ["O", 0.7906, 0.4536, 0.445], ["Sr", 0.1416, 0.1468, 0.6406], ["O", 0.6616, 0.4201, 0.5763], ["O", 0.1945, 0.3739, 0.6955], ["O", 0.9922, 0.5172, 0.6722], ["Sr", 0.6257, 0.5145, 0.4939], ["Sr", 0.3034, 0.4706, 0.5004], ["O", 0.52, 0.6156, 0.6859], ["O", 0.9073, 0.1476, 0.358], ["O", 0.8473, 0.8792, 0.801], ["Sr", 0.3093, 0.3767, 0.2753], ["Sr", 0.7167, 0.2783, 0.8398], ["O", 0.4028, 0.9704, 0.5279], ["Sr", 0.4181, 0.9293, 0.8262], ["Sr", 0.4465, 0.8107, 0.705], ["Sr", 0.7576, 0.6292, 0.8332], ["O", 0.1595, 0.1713, 0.8485], ["Sr", 0.2441, 0.9753, 0.3137], ["Sr", 0.5909, 0.8206, 0.5637], ["O", 0.6561, 0.3973, 0.7703], ["O", 0.7234, 0.8595, 0.3659], ["O", 0.8693, 0.0736, 0.7295], ["Sr", 0.5754, 0.3459, 0.3923], ["Sr", 0.4995, 0.1881, 0.7193], ["O", 0.7004, 0.763, 0.9006], ["O", 0.3145, 0.534, 0.3979], ["O", 0.8238, 0.7443, 0.4944], ["Zr", 0.7318, 0.975, 0.7898], ["H", 0.1194, 0.1832, 0.2089], ["H", 0.901, 0.9412, 0.2361], ["H", 0.3629, 0.1002, 0.2076], ["H", 0.7986, 0.4013, 0.1944], ["H", 0.2544, 0.7109, 0.9148], ["H", 0.0802, 0.8223, 0.8972], ["H", 0.8841, 0.5415, 0.913], ["H", 0.6782, 0.6926, 0.9266]]}, "definitions": "The barrier for holes is the channel's valence edge less the insulator's, and that for electrons is the insulator's conduction edge less the channel's. By our own rule, the glass's valence edge passes over one filled level for every 20 anions, which in oxides usually puts it 0.2 to 0.7 eV under the highest, and with nitrogen can put it further. Its conduction edge passes over up to as many empty levels that are spread over fewer than ten atoms.", "run_times": ["r²SCAN and HSE06 on the channel in our DFT code, 2 runs (3 to 12 atoms): 22 to 28 s each on 16 vCPUs (AMD EPYC, Intel Xeon).", "melt, quench and vibrations of the glass with PET-MAD, 6 runs (99 atoms): 1,698 to 3,676 s each on 4 vCPUs (AMD EPYC).", "r²SCAN relaxation of the glass in our DFT code, 6 runs (99 atoms): 137 to 946 s each on 16 vCPUs (AMD EPYC, Intel Xeon).", "levels of the glass in our DFT code, once with HSE06 and twice with dielectric-dependent PBE0, 6 runs (99 atoms): 280 to 644 s each on 16 vCPUs (AMD EPYC, Intel Xeon).", "melt and quench of the film with PET-MAD, 16 runs (120 atoms): 625 to 4,192 s each on 4 vCPUs (AMD EPYC, Intel Xeon).", "relaxation of the sheet on the film with PET-MAD and D3, 16 runs (156 atoms): 292 to 916 s each on 4 vCPUs (AMD EPYC).", "r²SCAN+rVV10 relaxation of the stack in our DFT code, 15 runs (156 atoms): 89 to 146 s each on 16 vCPUs (AMD EPYC, Intel Xeon).", "r²SCAN+rVV10 relaxation of the stack in our DFT code, with no result as it stopped with an error, 2 runs: 159 to 172 s each on 16 vCPUs (AMD EPYC)."]}